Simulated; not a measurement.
{"formula": "Rb2KPb2F7", "space_group": "C2/m", "property": "effective masses", "method": {"name": "r²SCAN without spin–orbit coupling or phonons, as the bare bands' conductivity masses, averaged over each edge's carriers at 300 K", "program": "The DFT code and BoltzTraP2 26.3.1", "known_error": "Without spin–orbit coupling, masses in compounds of Tl, Pb, Bi, Po or At can be far off, and in our tests on two lead chalcogenides were about four times the measured ones or more."}, "notes": ["A carrier's mass is the harmonic mean over directions.", "The distance to the next band is the least at one k-point, among the states within 0.1 eV of the edge.", "Spin–orbit coupling on its heavy atoms can change the masses markedly.", "Coordinates of k are in the reciprocal axes of the conventional cell.", "The remaining notes are on the crystal's structure and ground state.", "Without spin–orbit coupling, the gap in r²SCAN of a halide of Tl or Pb is typically about 10% too narrow.", "With spin–orbit coupling a gap in r²SCAN is usually too narrow, so it needn't be nearer the real one than the gap without."], "caution": "Some of these results are doubtful; see the notes after them.", "structure": {"cell": {"a": 5.862, "b": 7.266, "c": 12.355, "beta": 102.22}, "sites": [["Rb", "4i", 0.1886, 0, 0.3769], ["K", "2a", 0, 0, 0], ["Pb", "4i", 0.404, 0, 0.8028], ["F", "2b", 0, 0.5, 0], ["F", "4i", 0.2814, 0, 0.6007], ["F", "8j", 0.0918, 0.1857, 0.8146]], "relaxed_in": "r²SCAN", "starting_structure": "a calculated one from the Alexandria database"}, "values": {"electron_mass_mₑ": 0.72, "electron_masses_by_direction_mₑ": {"along c": 0.58, "along b": 0.75, "normal to the bc plane": 0.89}, "electron_density_of_states_mass_mₑ": 0.72, "effective_density_of_conduction_states_at_300_K_per_cm3": 1.5e+19, "conduction_bottom_at": "Γ", "distance_to_the_next_conduction_band_eV": 0.94, "hole_mass_mₑ": 2.2, "hole_masses_by_direction_mₑ": {"at 15° from a": 1.7, "along b": 2.2, "at 15° from the normal to the ab plane": 2.9}, "hole_density_of_states_mass_mₑ": 2.0, "effective_density_of_valence_states_at_300_K_per_cm3": 7.2e+19, "valence_top_at": "zone-boundary point k = (0, 1, 0)", "distance_to_the_next_valence_band_eV": 0.42}, "ground_state": {"method": "r²SCAN", "program": "dft", "energy_above_hull_meV_per_atom": 68, "magnetic_order": "none"}, "notes_on_the_results": {"notes": ["With spin–orbit coupling the conduction bottom is at a point near k = (0, 0.75, 0), so the electrons' masses may differ from these."]}, "run_times": {"this_property": ["r²SCAN single point with band energies, 5 runs (12 atoms, 48 k-points): from 8 s (bands at 65 k-points) to 21 s (bands at 296 k-points) on 16 vCPUs, summing to 70 s.", "BoltzTraP2, band interpolation and Boltzmann transport (12 atoms, 3 bands, 579 irreducible k-points): 4 s on 4 vCPUs (Intel Xeon).", "Together these used 19 vCPU-minutes."]}}